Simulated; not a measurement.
{"formula": "Mg14HfAl", "space_group": "Amm2", "property": "orbital make-up of the electronic states", "method": {"name": "r²SCAN, with Löwdin's projections of the states", "program": "our DFT code", "known_error": "In our tests on 61 crystals, our DFT code and VASP agreed within 0.05 eV on a centre and 1 point on a share nine times in ten, but another choice of orbitals often changes a share by 10 to 60% of itself, and typically moves a centre by 0.1 eV, or by 0.3 for an early metal's d and 0.7 for a metal's p."}, "notes": ["Our DFT code projects the states on free atoms' orbitals, made orthogonal by Löwdin's method, and our own script averages over energy, so counts and shares are approximate.", "A shell's centre is the mean energy of the middle 80% of its filled states, over all its element's atoms, and its marks are the means around their 10% and 90% points. Its count includes its share of the bonds, so a formally empty shell has one too.", "Energies are from the Fermi level, and states are counted down to −17 eV. A shell may have gaps between its marks, so its centre is a mean and needn't be a level. Weight in a distant band can pull a mark far out, and the centre too.", "Densities of states are of both spins, and are converged to about 5%, except beside narrow peaks and in dips. Those at the Fermi level are averaged over about 0.1 eV, so beside a steep edge they take in its tail.", "These states are calculated without spin–orbit coupling, which would split Hf 5d."], "caution": "Some of these results are doubtful; see the notes after them.", "values": {"filled_shells": {"Hf 5d": {"electrons_per_atom": 3.9, "centre_eV": -1.34, "lower_mark_eV": -3.6, "upper_mark_eV": -0.3}, "Al 3p": {"electrons_per_atom": 3.3, "centre_eV": -2.6, "lower_mark_eV": -5.0, "upper_mark_eV": -0.8}}, "states_at_the_fermi_level_per_eV_per_atom": 0.45, "mean_states_per_eV_per_atom_in_ranges_from_the_fermi_level": {"−1.5 to 0 eV": 0.45, "−0.3 to 0 eV": 0.41, "0 to 0.3 eV": 0.45, "0 to 1.5 eV": 0.46}, "shares_at_the_fermi_level_percent": {"Hf 5d": 22, "Al 3p": 5, "the rest": 73}, "states_at_the_fermi_level_per_eV_per_atom_of_its_element": {"Hf 5d": 1.57, "Al 3p": 0.33}}, "structure": {"cell": {"a": 10.168, "b": 6.173, "c": 11.112}, "sites": [["Mg", "2a", 0, 0, 0.0005], ["Mg", "2a", 0, 0, 0.5], ["Mg", "4c", 0.2497, 0, 0.661], ["Mg", "4c", 0.2581, 0, 0.1591], ["Mg", "4d", 0, 0.2481, 0.25], ["Mg", "4e", 0.5, 0.2475, 0.7533], ["Mg", "8f", 0.2542, 0.2472, 0.4141], ["Hf", "2b", 0.5, 0, 0.5045], ["Al", "2b", 0.5, 0, 0.997]], "relaxed_in": "r²SCAN", "starting_structure": "a calculated one from the Alexandria database"}, "ground_state": {"method": "r²SCAN", "program": "our DFT code", "energy_above_hull_meV_per_atom": 85, "magnetic_order": "none"}, "notes_on_the_results": {"notes": ["Within 1.5 eV of the Fermi level the density of states, per eV and atom and averaged over about 0.1 eV, is highest (0.56) at −1.15 eV. Within 1.5 eV of the Fermi level it is lowest (0.33) at −0.60 eV.", "The rest of the states lies in shells that aren't named, such as most elements' outer s, or in no orbital, as between the atoms. At the Fermi level it is so large that the named shells are a poor description. Most metals' empty p shells aren't projected on, so their neighbours' counts and shares take in part of that weight.", "The remaining notes are on the crystal's structure and ground state.", "Learned potentials relaxed some other structures of this formula and put them higher, and DFT didn't calculate them, so one may still be lower."]}, "run_times": {"this_property": ["Our DFT code, r²SCAN single point with density of states (16 atoms, 196 k-points, 1,008-point k-mesh for the density of states): 56 s on 16 vCPUs (AMD EPYC)."]}}